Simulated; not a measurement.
{"formula": "ScZn2", "space_group": "P6_3/mmc", "property": "electron–phonon coupling and superconductivity", "method": {"name": "Harmonic phonons and their coupling to the electrons by linear response in r²SCAN, without spin–orbit coupling, and then the isotropic Eliashberg equations, with an assumed μ* of 0.13, the conventional value (arXiv:cond-mat/9604124), which we take at the phonons' root mean square energy", "program": "dft", "known_error": "In our tests on 39 superconductors it gave 0.3 to 5.5 times the measured transition temperature, and typically 1.3 times, on 20 its λ was typically 1.5 times the value inferred from experiment, and a few metals that hardly superconduct, or don't, got transitions of up to 12 K."}, "notes": ["The mesh of phonons stands for a supercell 16 Å wide. The electrons' smearing of 0.4 eV, with which the phonons were calculated, can hide a weak charge-density wave. For the sums over the Fermi surface, the phonons and their coupling were interpolated onto a much denser mesh.", "Spin fluctuations are left out, and if they are strong here they would lower the transition, or remove it.", "Our own script gets the gap at 0 K, which is Δ and not 2Δ, from the isotropic transition by Mitrović's fit, the coherence length from that gap, and the penetration depth from λ and the plasma energy, as means over directions for a crystal without defects.", "The remaining notes are on the crystal's structure and ground state.", "A real form can lie above another if it is made at high pressure or temperature. DFT can also misrank two forms, as r²SCAN puts rutile above anatase, and hcp Co above bcc."], "caution": "Some of these results are doubtful; see the notes after them.", "values": {"electron_phonon_coupling_lambda": 0.46, "lambda_by_the_element_that_moves": {"Sc": 0.18, "Zn": 0.28}, "three_lowest_branches_share_of_lambda_percent": 12, "most_strongly_coupled_share_of_the_zone_that_gives_half_of_lambda_percent": 48, "superconducting_temperature_K": 0.8, "superconducting_temperature_at_other_mu_star_K": {"0.10": 1.5, "0.16": 0.35}, "superconducting_temperature_anisotropic_K": 0.91, "superconducting_temperature_by_mcmillans_formula_K": 0.89, "superconducting_temperature_by_allen_and_dynes_formula_K": 0.91, "superconducting_gap_meV": 0.12, "london_penetration_depth_nm": 73, "coherence_length_nm": 340, "sommerfeld_coefficient_with_phonon_enhancement_mJ_per_K2_per_mol_of_formula_units": 8.2, "states_of_both_spins_at_fermi_level_per_eV_per_atom": 0.8, "plasma_energy_eV": 3.3, "root_mean_square_fermi_speed_1e6_m_per_s": 0.29, "coupling_weighted_logarithmic_mean_phonon_energy_meV": 17, "coupling_weighted_root_mean_square_phonon_energy_meV": 19, "lambda_times_mean_square_phonon_energy_meV2": 160, "phonon_energy_below_which_half_of_lambda_lies_meV": 18, "highest_phonon_energy_meV": 32}, "structure": {"cell": {"a": 5.217, "c": 8.409}, "sites": [["Sc", "4f", "1/3", "2/3", 0.0617], ["Zn", "2a", 0, 0, 0], ["Zn", "6h", 0.8291, 0.6582, 0.25]], "relaxed_in": "r²SCAN", "starting_structure": "a calculated one from the Materials Project"}, "ground_state": {"method": "r²SCAN", "program": "dft", "energy_above_hull_meV_per_atom": 18, "magnetic_order": "none"}, "notes_on_the_results": {"notes": ["The density of states is averaged over much less than 0.1 eV, and a mean over that range differs from it.", "The anisotropic transition temperature is from equations that let the gap vary over the Fermi surface, and follow the density of states away from the Fermi level. At a quarter of that temperature, the middle 90% of the states at the Fermi level have gaps of 0.105 to 0.171 meV, a spread of 50% of their mean. With a transition under 1 K, that spread is unsure, and isn't among the values.", "With an eighth of the points on the mesh for the Fermi surface, λ comes out 1% higher, and the transition within 0.1 K. The full mesh's density of states is within 3% of the converged one. The phonons' own mesh wasn't refined. At q = (0.5, 0, 0) and q = (0.5, 0, 0.5) in the reciprocal axes of the cell that is given, where a distortion would double the primitive cell, the phonons are merely interpolated, so an instability there could be missed.", "The remaining notes are on the crystal's structure and ground state.", "The crystal lies 18 meV per atom above another structure of this formula, one built by analogy with a form of LuZn₂, in space group P6/mmm."]}, "run_times": {"this_property": ["r²SCAN single point, 2 runs (12 atoms): 7 s (75 k-points) and 18 s (600 k-points) on 4 vCPUs (AMD EPYC).", "r²SCAN relaxation (12 atoms, 245 k-points, 2 steps): 7 s on 16 vCPUs (AMD EPYC).", "r²SCAN DFPT electron–phonon coupling with its ground state, Boltzmann resistivity and Eliashberg equations (12 atoms, 144 k-points, 18-point q-mesh, 3,888-point fine k- and q-mesh): 9.5 min on 60 vCPUs (AMD EPYC).", "Together these used 9.5 vCPU-hours."]}}